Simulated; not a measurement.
{"formula": "Ca2Ni12P7", "space_group": "P-6", "property": "phonon-limited electrical resistivity", "method": {"name": "Harmonic phonons and their coupling to the electrons by linear response in r²SCAN, without spin–orbit coupling, and then the Boltzmann equation, whose result our own script scales to the converged plasma energy", "program": "dft", "known_error": "In our tests it gave 0.35 to 1.6 times the measured resistivities of 37 compounds, and typically 0.85 times."}, "notes": ["The mesh of phonons stands for a supercell 15 Å wide. The electrons' smearing of 0.4 eV, with which the phonons were calculated, can hide a weak charge-density wave. For the sums over the Fermi surface, the phonons and their coupling were interpolated onto a much denser mesh.", "The resistivity that is given without an axis is the inverse of the conductivity's mean over directions, the mean free path is a mean too, and the plasma energy a root mean square.", "In our tests on 20 superconductors, λ in r²SCAN was typically 1.5 times the value inferred from experiment."], "caution": "Some of these results are doubtful; see the notes after them.", "structure": {"cell": {"a": 9.007, "c": 3.651}, "sites": [["Ca", "1a", 0, 0, 0], ["Ca", "1d", "1/3", "2/3", 0.5], ["Ni", "3j", 0.0989, 0.393, 0], ["Ni", "3j", 0.3929, 0.2118, 0], ["Ni", "3k", 0.0466, 0.7627, 0.5], ["Ni", "3k", 0.5472, 0.1201, 0.5], ["P", "1e", "2/3", "1/3", 0], ["P", "3j", 0.0744, 0.6294, 0], ["P", "3k", 0.2643, 0.038, 0.5]], "relaxed_in": "r²SCAN", "starting_structure": "a calculated one from the Materials Cloud three-dimensional crystals database, as copied in the data set Massive Atomic Diversity"}, "values": {"resistivity_300K_microohm_cm": 95, "resistivity_by_axis_300K_microohm_cm": {"a": 170, "c": 50}, "resistivity_rise_300K_percent_per_K": 0.38, "resistivity_77K_microohm_cm": 14, "resistivity_of_8nm_wire_along_best_of_three_axes_300K_microohm_cm": 58, "current_weighted_mean_free_path_300K_nm": 2.0, "drude_lifetime_300K_fs": 8.0, "electronic_thermal_conductivity_by_wiedemann_franz_300K_W_per_m_K": 7.7, "plasma_energy_eV": 2.5, "plasma_energy_by_axis_eV": {"a": 1.9, "c": 3.5}, "root_mean_square_fermi_speed_1e6_m_per_s": 0.21, "states_of_both_spins_at_fermi_level_per_eV_per_atom": 0.71, "electron_phonon_coupling_lambda": 0.51, "transport_electron_phonon_coupling": 0.53, "phonon_energy_below_which_half_of_the_transport_coupling_lies_meV": 17, "phonon_energy_below_which_half_of_the_resistivity_at_77K_lies_meV": 13}, "ground_state": {"method": "r²SCAN", "program": "dft", "energy_above_hull_meV_per_atom": 17, "magnetic_order": "none"}, "notes_on_the_results": {"notes": ["In μΩ cm, the resistivity is 1207 times the transport coupling, λ_tr, over the square of the plasma energy in eV, times 0.94 for how fully 300 K excites the phonons, and times 1.02 for the rest: the current favours the states that scatter least, and the bands change within kT of the Fermi level. The rise with temperature and the value at 77 K are by Ziman's formula, which at 77 K lay 10 to 80% above the full Boltzmann equation in our tests.", "The mean free path is so short that a real crystal's resistivity would begin to saturate, below the value given. The wire is a square one along c, the best of three directions at right angles, whose walls scatter every electron diffusely. Wires in other directions may differ: in our two tests on cubic metals, they gave up to 7% more in NiAl, and about twice as much in ReO₃.", "The mean free path isn't scaled to the converged plasma energy, and its convergence with the mesh for the Fermi surface wasn't checked. With an eighth of the points on the mesh for the Fermi surface, the resistivity comes out within 1%, and the wire's differs by under 1%. The density of states on the mesh for the Fermi surface is 4% below the converged one, so λ is probably about as much too low. The figure that is given for the states at the Fermi level is the converged one, and not the mesh's. The phonons' own mesh wasn't refined.", "The Fermi level lies on a narrow peak, where the density of states is 27% above its mean over about 0.2 eV either way. The smeared phonons don't feel that peak, and scattering would wash it out, so λ may be too high. Spin fluctuations are left out, and if they are strong here they would add to the resistivity."]}, "run_times": {"this_property": ["r²SCAN single point (21 atoms, 63 k-points): 19 s on 4 vCPUs (AMD EPYC).", "r²SCAN single point (21 atoms, 504 k-points): 19 s on 16 vCPUs (AMD EPYC).", "r²SCAN relaxation (21 atoms, 160 k-points, 2 steps): 15 s on 16 vCPUs (AMD EPYC).", "r²SCAN DFPT electron–phonon coupling with its ground state, Boltzmann resistivity and Eliashberg equations (21 atoms, 128 k-points, 16-point q-mesh, 3,456-point fine k- and q-mesh): 85 min on 60 vCPUs (Intel Xeon).", "Together these used 85 vCPU-hours."]}}